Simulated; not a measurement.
{"formula": "FrNiBr3", "space_group": "P6_3/mmc", "property": "a calculation that gave no result", "of": {"calculation": "magnetocrystalline anisotropy", "settings": {"functional": "r2SCAN", "self-consistent": false}}, "method": {"name": "magnetocrystalline anisotropy, for the crystal as relaxed in r²SCAN+U+rVV10 (U = 2.4 eV on Ni)", "program": "dft"}, "notes": ["The remaining notes are on the crystal's structure and ground state.", "Nearly all the compounds of Fr from which the hull is built are copies of like elements' compounds, so a missing competing phase is likelier than usual.", "In our tests on five chlorides and bromides, the gap in r²SCAN with a U was up to 1.5 eV too narrow.", "With spin–orbit coupling a gap in r²SCAN+U+rVV10 is usually too narrow, so it needn't be nearer the real one than the gap without.", "r²SCAN+U+rVV10 can choose the wrong magnetic order, or give one to a crystal that really has none."], "structure": {"cell": {"a": 7.554, "c": 6.245}, "sites": [["Fr", "2c", "1/3", "2/3", 0.25], ["Ni", "2a", 0, 0, 0], ["Br", "6h", 0.8442, 0.6884, 0.25]], "relaxed_in": "r²SCAN+U+rVV10 (U = 2.4 eV on Ni)", "starting_structure": "a guess, made by putting other elements into another crystal's structure, with its cell estimated from like compounds, by learned potentials and a fit to DFT's volumes"}, "ground_state": {"method": "r²SCAN+U+rVV10", "program": "dft", "energy_above_hull_meV_per_atom": 0, "magnetic_order": "antiferromagnetic"}, "notes_on_the_results": {"notes": ["The anisotropy is not settled, since the spins' response to spin–orbit coupling comes out unstable. An unstable response may be the method's fault, or the calculated collinear order may be no minimum."]}, "run_times": {"this_calculation": ["r²SCAN single point with force-theorem magnetic anisotropy, stopped by an error, 3 runs (20 atoms, 18 k-points, spin-polarised): 75 s to 2.0 min each on 16 vCPUs (Intel Xeon), summing to 5.2 min."]}}